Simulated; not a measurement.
{"formula": "C4H12O6P2", "space_group": "P-1", "property": "refractive index and optical absorption", "method": {"name": "r²SCAN+rVV10 by independent particles, moved to HSE06's gap, without excitons, local fields, phonons or spin–orbit coupling", "program": "dft", "known_error": "In our tests on three crystals of molecules or rare-gas atoms the refractive index was 6 to 9% too high, partly because their relaxed cells are denser than the measured ones."}, "notes": ["The onsets rest on HSE06's gap, which is too narrow in such crystals, and leave out excitons, which lower a real edge and so take back much of that error, or reverse it. In our two tests, that gap lay 0.3 and 0.4 eV above the measured edge of absorption.", "The remaining notes are on the crystal's structure and ground state.", "In a crystal of molecules, the gap in r²SCAN+rVV10 was typically 35 to 45% narrower than by G₀W₀ in our tests."], "structure": {"cell": {"a": 5.787, "b": 8.994, "c": 9.278, "alpha": 62.4, "beta": 87.35, "gamma": 88.7}, "sites": [["C", "2i", 0.0788, 0.0252, 0.0485], ["C", "2i", 0.212, 0.1853, 0.9371], ["C", "2i", 0.3866, 0.5362, 0.515], ["C", "2i", 0.4293, 0.6944, 0.5316], ["H", "2i", 0.0356, 0.3653, 0.1807], ["H", "2i", 0.0247, 0.9566, 0.8592], ["H", "2i", 0.1017, 0.0933, 0.5526], ["H", "2i", 0.0941, 0.2896, 0.8711], ["H", "2i", 0.2003, 0.9234, 0.1136], ["H", "2i", 0.2723, 0.565, 0.4146], ["H", "2i", 0.2983, 0.4421, 0.6252], ["H", "2i", 0.3182, 0.1652, 0.847], ["H", "2i", 0.3669, 0.5285, 0.0941], ["H", "2i", 0.3889, 0.9112, 0.7476], ["H", "2i", 0.436, 0.3267, 0.3819], ["H", "2i", 0.4879, 0.798, 0.4154], ["P", "2i", 0.1837, 0.7686, 0.6003], ["P", "2i", 0.4034, 0.2531, 0.04], ["O", "2i", 0.0159, 0.2034, 0.517], ["O", "2i", 0.1176, 0.6201, 0.7713], ["O", "2i", 0.2353, 0.9275, 0.611], ["O", "2i", 0.2899, 0.3503, 0.1204], ["O", "2i", 0.4041, 0.6399, 0.0886], ["O", "2i", 0.5138, 0.0856, 0.1656]], "relaxed_in": "r²SCAN+rVV10", "starting_structure": "a measured one from the Crystallography Open Database"}, "values": {"refractive_index_at_long_wavelengths": 1.56, "electronic_permittivity": 2.43, "refractive_index_at_589_nm": 1.57, "refractive_index_at_589_nm_by_polarisation": {"nearly perpendicular to the ab plane": 1.55, "at 8° from a": 1.56, "at 5° from b": 1.59}, "birefringence_at_long_wavelengths": 0.037, "birefringence_at_589_nm": 0.039, "abbe_number": 77, "onset_of_direct_absorption_at_1_per_μm_eV": 8.23, "onset_above_band_gap_eV": 0.23, "onset_of_direct_absorption_at_10_per_μm_eV": 9.19, "direct_absorption_at_589_nm_per_μm": 0, "efficiency_of_an_ideal_solar_cell_0.5_μm_thick_by_direct_absorption_percent": 0.0}, "ground_state": {"method": "r²SCAN+rVV10", "program": "dft", "energy_above_hull_meV_per_atom": 18, "magnetic_order": "none"}, "notes_on_the_results": {"notes": ["Every transition is moved up by 1.17 eV, which makes the least direct gap 8.11 eV, as in HSE06. The band gap in HSE06 is 8.00 eV, and without phonons nothing is absorbed between the two.", "The transition across r²SCAN+rVV10's least direct gap, at Γ, is forbidden or nearly so: its Kane energy 2|p|²/m is under 0.01 eV. The first transition at that point whose mean Kane energy is 1 eV or more lies 0.55 eV higher.", "Some polarisation reaches 1 per μm at 8.21 eV, and at 8.62 eV all of them do, a spread of 0.41 eV. The first polarisation lies nearly perpendicular to the bc plane and the last at 50° from b, 85° apart.", "Up to 15 eV, the mean ε₂, smoothed by 0.1 eV, has a peak of 3.3 at 13.9 eV.", "The remaining notes are on the crystal's structure and ground state.", "Its volume ends 6% smaller than in the measured structure from which it began. The calculation leaves out thermal and zero-point expansion."]}, "run_times": {"this_property": ["HSE06 single point with band energies (48 atoms, 18 k-points, bands at 6 k-points): 25 s on 16 vCPUs (AMD EPYC).", "r²SCAN+rVV10 single point with independent-particle optics (48 atoms, 45 k-points, 196 bands, k·p interpolation between the k-points): 54 s on 16 vCPUs (AMD EPYC).", "r²SCAN+rVV10 single point with independent-particle optics (48 atoms, 45 k-points, 1 k-point for the optics, 86 empty bands): 21 s on 16 vCPUs (AMD EPYC).", "Together these used 27 vCPU-minutes."]}}